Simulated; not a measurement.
{"formula": "Rb4Ce3PrS8", "space_group": "R-3m", "property": "orbital make-up of the electronic states", "method": {"name": "r²SCAN+rVV10, with Löwdin's projections of the states", "program": "our DFT code", "known_error": "In our tests on 61 crystals, our DFT code and VASP agreed within 0.05 eV on a centre and 1 point on a share nine times in ten, but another choice of orbitals often changes a share by 10 to 60% of itself, and typically moves a centre by 0.1 eV, or by 0.3 for an early metal's d and 0.7 for a metal's p."}, "notes": ["Our DFT code projects the states on free atoms' orbitals, made orthogonal by Löwdin's method, and our own script averages over energy, so counts and shares are approximate.", "A shell's centre is the mean energy of the middle 80% of its filled states, over all its element's atoms, and its marks are the means around their 10% and 90% points. Its count includes its share of the bonds, so a formally empty shell has one too.", "Energies are from the valence-band top, and states are counted down to −12 eV, or −17 for Rb 4p, Ce 5d, Pr 5d and S 3p. A shell may have gaps between its marks, so its centre is a mean and needn't be a level. Weight in a distant band can pull a mark far out, and the centre too.", "The shares of the highest filled and the lowest empty state are means over any states that are degenerate with them. Those within 0.3 eV can differ, since a flatter band nearby can outweigh that state.", "The rest of the states lies in shells that aren't named, such as most elements' outer s, or in no orbital, as between the atoms. Most metals' empty p shells aren't projected on, so their neighbours' counts and shares take in part of that weight.", "The d shells of Ce and Pr are wide enough to take in part of the neighbours' states, so their weight in the filled states can be too high.", "These states are calculated without spin–orbit coupling, which would split Ce 4f and Rb 4p.", "The remaining notes are on the crystal's structure and ground state.", "Pr is calculated as trivalent, with its 4f electrons held in the core, so their moment and levels are left out. Its PAW file is pslibrary's, regenerated with an added f projector that was set by agreement with VASP.", "r²SCAN leaves the 4f electron of trivalent Ce at the Fermi level, which can make an insulator a metal. A partly filled 4f shell has several states in r²SCAN, and a calculation can end in one that is up to 0.1 eV per atom above the lowest.", "Beside the open 4f shell of trivalent Ce, Eu or Yb, the gap in r²SCAN+rVV10 usually opens at the 4f levels, and was 4 to 8 times too narrow in our tests on five oxides.", "r²SCAN+rVV10 can choose the wrong magnetic order, or give one to a crystal that really has none."], "caution": "The crystal's structure or ground state is in some doubt; see the notes after the results.", "structure": {"cell": {"a": 8.482, "c": 22.825}, "sites": [["Rb", "3a", 0, 0, 0], ["Rb", "9e", 0.5, 0, 0], ["Ce", "9d", 0.5, 0, 0.5], ["Pr", "3b", 0, 0, 0.5], ["S", "6c", 0, 0, 0.2329], ["S", "18h", 0.1666, 0.8334, 0.0999]], "relaxed_in": "r²SCAN+rVV10", "starting_structure": "a calculated one from the Alexandria database"}, "values": {"filled_shells": {"Rb 4p": {"electrons_per_atom": 6.0, "centre_eV": -11.79, "lower_mark_eV": -12.4, "upper_mark_eV": -11.6}, "Ce 5d": {"electrons_per_atom": 1.7, "centre_eV": null, "lower_mark_eV": null, "upper_mark_eV": -2.8}, "Ce 4f": {"electrons_per_atom": 1.2, "centre_eV": -0.31, "lower_mark_eV": -2.5, "upper_mark_eV": 0.0}, "Pr 5d": {"electrons_per_atom": 1.7, "centre_eV": null, "lower_mark_eV": null, "upper_mark_eV": -2.8}, "S 3p": {"electrons_per_atom": 4.9, "centre_eV": -3.01, "lower_mark_eV": -3.8, "upper_mark_eV": -2.3}}, "shares_within_0.3_eV_of_the_valence_band_top_percent": {"Ce 4f": 99}, "shares_within_0.3_eV_of_the_conduction_band_bottom_percent": {"Ce 4f": 76, "Ce 5d": 11, "Pr 5d": 6, "S 3p": 2, "the rest": 5}, "shares_of_the_highest_filled_state_percent": {"Ce 4f": 100}, "shares_of_the_lowest_empty_state_percent": {"Ce 5d": 44, "Pr 5d": 29, "S 3p": 7, "the rest": 21}, "other_spins_edge_below_the_valence_band_top_eV": 0.03, "other_spins_edge_above_the_conduction_band_bottom_eV": 0.03, "top_and_bottom_have_opposite_spins": false}, "ground_state": {"method": "r²SCAN+rVV10", "program": "our DFT code", "energy_above_hull_meV_per_atom": 0, "magnetic_order_without_the_4f_moments_of_Pr": "ferrimagnetic", "kind_of_order_is_decided_in_this_method": false}, "notes_on_the_results": {"notes": ["Part of Ce 5d lies far down, among the s bands, which pull its lower mark down to −12.7 eV, and can pull its centre too, which comes out at −4.33 eV, so neither is given as a value.", "Part of Pr 5d lies far down, among the s bands, which pull its lower mark down to −11.9 eV, and can pull its centre too, which comes out at −4.16 eV, so neither is given as a value.", "The highest energy at which Rb 4p holds most of the states is −11.27 eV, and the next band begins 6.85 eV above that.", "The remaining notes are on the crystal's structure and ground state.", "The magnetic order is undecided, since the lowest states are too close to rank with confidence.", "The magnetic order is in doubt, since the runs that ranked the orders may have filled the orbitals differently."]}, "run_times": {"this_property": ["Our DFT code, r²SCAN+rVV10 single point with density of states (16 atoms, 5×5×5 k-mesh, 8×8×8 k-mesh for the density of states, spin-polarised): 8.3 min on 16 vCPUs (Intel Xeon)."]}}